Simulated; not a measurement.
{"formula": "Au2O3", "space_group": "Fdd2", "property": "point defect", "of": {"defect": "Nd on Au's site"}, "method": {"name": "HSE06 supercell at one k-point, with the atoms held where r²SCAN left them after a search in PBEsol, and corrected for its size, with the 4f electrons of Nd held in the core, as many as Nd³⁺ has", "program": "VASP 6.6.1, with our DFT code for the band gap and the permittivities, and pydefect 0.10.1 for the correction", "known_error": "This sort of defect wasn't checked systematically, but donors' levels deeper than 0.1 eV were 0.3 eV from measured ones on average, and anion vacancies' 0.5 eV; any level at which the 4f shell of Nd gains or loses an electron is missing, and so is any charge that needs one; it binds localised holes less deeply than our study in r²SCAN, by up to 2 eV in the widest gaps."}, "notes": ["Charges from +2 to −2 were calculated, in a supercell of 80 atoms whose images lie 10.5 Å apart. There, at one mean-value k-point, away from Γ, VASP relaxed 17 defect structures with PBEsol, and then, with r²SCAN, the best at each charge that the defect held. A relaxation stops, often at its first step in the second functional, once it is predicted to gain under 4 meV more in the first or 8 meV in the second, and that gain is counted. One that runs out of steps may have up to 50 meV left. The size correction (after Kumagai and Oba) uses a static permittivity of 6.1 to 11.2 by axis.", "The 4f electrons of Nd are held in the core, so any band edge, level or trapping that they would bring is left out.", "An electron that might trap itself beside it wasn't sought. Only the nearest neighbours are listed, so longer bonds may be left out.", "The remaining notes are on the crystal's structure and ground state.", "In our tests on compounds of Rh, Ir, Pd, Pt or Au with oxygen or a halogen, the gap in r²SCAN was typically 30 to 50% narrower than HSE06's, which may itself be too wide."], "caution": "Some of these results are doubtful; see the notes after them.", "values": {"host_band_gap_eV": 2.52, "stable_charges": [1, 0], "transition_levels": [{"charges": "+1/0", "above_valence_band_eV": 0.59, "below_conduction_band_eV": 1.93}]}, "structure": {"cell": {"a": 10.539, "b": 12.871, "c": 3.907}, "sites": [["Au", "16b", 0.1168, 0.2045, 0], ["O", "8a", 0, 0, 0.0648], ["O", "16b", 0.0188, 0.3321, 0.1348]], "relaxed_in": "r²SCAN", "starting_structure": "a measured one from the Crystallography Open Database"}, "ground_state": {"method": "r²SCAN", "program": "our DFT code", "energy_above_hull_meV_per_atom": 0, "magnetic_order": "none"}, "notes_on_the_results": {"notes": ["VASP then ran HSE06 on four of the defect's structures and on the perfect cell, with the atoms held. Those are the states that were stable in r²SCAN or might become so, and the hybrid hasn't tested any other charge. The valence-band top is the perfect cell's highest level, moved by r²SCAN's step from its k-point to the true top, and the gap of 2.5 eV is HSE06's by our DFT code. These values leave out spin–orbit coupling, which narrows the ground state's gap by 0.02 eV.", "As the Fermi level rises through the gap, the defect's charge goes from +1 to 0. (+1/0) lies 0.59 eV above the valence-band top and 1.93 eV below the conduction-band bottom. No negative state was found to be stable in the gap.", "Counting from the valence-band top, the study from r²SCAN's energies, in the same gap, has (+1/0) at 0.27 eV. That study's energy at a charge of +1 isn't plain r²SCAN's, whose self-interaction tends to spread a carrier. The trapped hole's energy is taken from its orbital, as calculated in the same structure without that carrier.", "At a charge of 0, it has 6 O at 2.24 to 2.45 Å, where Au had 4 O at 1.96 to 2.07 Å, and lies 0.5 Å off the site. At a charge of +1, with one unpaired electron and 77% of the atoms' spin on one O, it has 6 O at 2.29 to 2.46 Å, where Au had 4 O at 1.96 to 2.07 Å, and lies 0.5 Å off the site.", "At a charge of +1, HSE06 leaves a force of 0.8 eV/Å, net of any in the perfect cell, on an atom, so that state might gain up to some tenths of an eV by relaxing.", "HSE06 often makes so wide a gap too narrow, by a few tenths of an eV or, in the widest, by over 2 eV, so levels may lie further from one edge or both than is given, and one just inside the true gap may be missed."]}, "run_times": {"this_property": ["Our DFT code, r²SCAN single point (10 atoms, 81 k-points): 7 s on 4 vCPUs (AMD EPYC).", "Our DFT code, HSE06 single point with band energies (10 atoms, 162 k-points, bands at 3 k-points): 98 s on 16 vCPUs (AMD EPYC).", "Our DFT code, r²SCAN single point with band energies (10 atoms, 192 k-points, bands at 4 k-points): 13 s on 4 vCPUs (AMD EPYC).", "Our DFT code, r²SCAN DFPT Γ-point phonons, permittivity and Born charges with their ground state (10 atoms, 160 k-points, further k-points of its own for the field's response): 37 s on 16 vCPUs (AMD EPYC).", "pydefect, finite-size charge corrections, 23 runs: 2 to 5 s each on 4 vCPUs (AMD EPYC), summing to 59 s.", "Its runs, timed or not, include those on the perfect crystal, and the semilocal search for the defect's structures."]}}